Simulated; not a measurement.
{"formula": "Au3Si", "space_group": "Pmmn", "property": "Mössbauer parameters", "of": {"nucleus": "197Au"}, "method": {"name": "r²SCAN", "program": "dft", "known_error": "Those of linear gold(I) were 11 to 38% too small, and those of square-planar gold(III) up to 1.9 mm/s off, most of all where the measured one is near zero."}, "notes": ["Spin–orbit coupling is left out, which can move the gradients at and beside Au. In our tests it moved some heavy elements' by next to nothing, and Bi's in Bi₂Se₃ by over half."], "caution": "The crystal's structure or ground state is in some doubt; see the notes after the results.", "structure": {"origin_choice": 2, "cell": {"a": 3.388, "b": 7.177, "c": 5.803}, "sites": [["Au", "2a", 0.25, 0.25, -0.0032], ["Au", "4e", 0.25, -0.0524, 0.6904], ["Si", "2b", 0.25, 0.75, 0.3229]], "relaxed_in": "r²SCAN", "starting_structure": "a guess, made by putting other elements into a known structure and scaling its cell"}, "values": {"sites": {"Au1": {"isomer_shift_mm_per_s": null, "quadrupole_splitting_mm_per_s": -1.1, "Vzz_1e21_V_per_m2": -9.91, "asymmetry": 0.53, "Vzz_axis": "along c"}, "Au2": {"isomer_shift_mm_per_s": null, "quadrupole_splitting_mm_per_s": 1.41, "Vzz_1e21_V_per_m2": 12.4, "asymmetry": 0.68, "Vzz_axis": "along a"}}}, "ground_state": {"method": "r²SCAN", "program": "dft", "energy_above_hull_meV_per_atom": 62, "magnetic_order": "none"}, "notes_on_the_results": {"notes": ["The parameters are for atoms at rest. Velocities are for the γ ray of 77.3 keV. The splitting has the sign of eQVzz, for the ground level's tabulated quadrupole moment Q of +547 mb (Stone, IAEA, INDC(NDS)-0833, 2021). A site's number counts its element's sites in the structure's order.", "At Au1 the isomer shift comes out as +2.02 mm/s.", "At Au2 the isomer shift comes out as +0.91 mm/s.", "By Löwdin's projections in the DFT code, Au1's d orbitals hold 9.62 electrons, and dxy + dx²−y² − (dxz + dyz)/2 − dz² is +0.07, with z along the axis of Vzz; Au2's d orbitals hold 9.67 electrons, and dxy + dx²−y² − (dxz + dyz)/2 − dz² is −0.04, with z along the axis of Vzz. These counts move charge from anions to cations, so they compare only between sites with like neighbours, and to about 0.03 electron. A positive imbalance makes Vzz more positive, but uneven p orbitals, which aren't counted, often outweigh it.", "The isomer shift is against a source in Pt, from the density at the nucleus by a straight line that is fitted to the measured shifts of 12 sites. It misses those by nearly a fifth of their range, so the shift isn't given as a value.", "The remaining notes are on the crystal's structure and ground state.", "The crystal's relaxation moved far from the starting structure.", "Another structure of this formula, one from Alexandria in space group Pnma, lies 27 meV per atom below the crystal."]}, "run_times": {"this_property": ["r²SCAN single point with electric field gradients (8 atoms, 2,720 k-points): 2.6 min on 4 vCPUs (Intel Xeon).", "r²SCAN single point with electric field gradients on a coarser k-mesh as a check (8 atoms, 1,350 k-points): 79 s on 4 vCPUs (Intel Xeon).", "r²SCAN single point (8 atoms, 600 k-points): 30 s on 4 vCPUs (AMD EPYC).", "Together these used 18 vCPU-minutes."]}}